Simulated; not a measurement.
{"series": "A molecule breaks one of a surface atom's bonds (the etchant: HF; the proton's relay: H₂O; the surface: α-cristobalite SiO₂(101) with 4.9 single silanols per nm²; the site: 1; the bond: to *NH (a back bond); the atom's bonds to the solid: 1; the added atom: Si through NH)", "what_changes": "the atom's end groups", "about": "These values are gathered from the members' own records, and the series may have further members that aren't given here. A pair of members is compared in the methods that have both. The methods disagree on it if two put it in opposite orders, each by more than any stated margin, and it's otherwise too close to tell if one is within that margin. Signs are counted likewise. A percentage is null where the mean size is within the margin. Agreement between methods doesn't show that they're right.", "quantities": [{"quantity": "the barrier from the lowest earlier minimum on the surface to the saddle, in eV", "methods_and_checks": ["Plane-wave PAW DFT on slabs in VASP 6.6.1, with no zero-point terms. A learned potential proposed the structures, r²SCAN+rVV10 converged them, and any other method is a single point on those. Where 17 saddles from the same search were set against experiments, mostly for small molecules on silicon and metals, r²SCAN+rVV10's energy from the gas was off by 0.38 eV on average (70% of their mean size), and too low in 16. Against seven measured activation energies of eliminations from silanes, halodisilanes and germanes in the gas, r²SCAN+rVV10 with zero-point terms was off by 0.18 eV on average (8%), and missed our mark on the changes between like reactions (0.28 eV off, or about 100% of their mean size). On those molecules ωB97M-V (7%) and CCSD(T) (5%) met our marks. The highest step of one atom's removal didn't predict the measured activation energies of eight whole etches of Si and SiO₂, and missed our mark. Three of those, all by halogens or their atoms, had a stage for which no path to a stable product was found, and the other five were off by 0.8 eV on average (about 80%). These checks, and any counts of repeated searches, are from calculations in our DFT code, another code. The quickest 26 of 28 steps that were searched afresh in both codes had the same sort of outcome, though in one a search found only a part of the path. Their r²SCAN+rVV10 barriers and other energies differed by a mean 0.018 eV (under 2%), and by at most 0.05 eV but for two reaction energies (0.13 and 0.28 eV), whose searches probably found different products. The other 2 weren't compared. RPBE has no dispersion term, so can put a state that dispersion binds, as it does a large adsorbed molecule, far too high. The methods' agreement is therefore also counted without it. A value “on a cluster” is a hybrid's on the slab, corrected to the named method on a cluster that is cut from it, and so isn't independent of that hybrid's."], "members": [{"member": "(CH₃)₃", "note": "In its adsorbed state a proton is shared or has passed to a base.", "r²SCAN+rVV10": 0.81, "CCSD(T) on a cluster": 0.75, "HSE06-D3(BJ)": 0.88, "rev-vdW-DF2": 0.88, "RPBE": 0.84, "ωB97M-V on a cluster": 0.77}, {"member": "F(CH₃)₂", "note": "Its own record lists a doubt.", "r²SCAN+rVV10": 0.7, "CCSD(T) on a cluster": 0.89, "HSE06-D3(BJ)": 0.84, "rev-vdW-DF2": 0.73, "RPBE": 1.06, "ωB97M-V on a cluster": 0.77}, {"member": "F₂(CH₃)", "r²SCAN+rVV10": 0.58, "CCSD(T) on a cluster": 0.78, "HSE06-D3(BJ)": 0.72, "rev-vdW-DF2": 0.62, "RPBE": 0.91, "ωB97M-V on a cluster": 0.68}, {"member": "F₃", "note": "It counts from a form of the surface 0.12 eV below the prepared one.", "r²SCAN+rVV10": 0.67, "CCSD(T) on a cluster": 0.96, "HSE06-D3(BJ)": 0.85, "rev-vdW-DF2": 0.73, "RPBE": 1.02, "ωB97M-V on a cluster": 0.84}], "agreement": {"margin": 0.03, "all methods but CCSD(T) on a cluster and RPBE and ωB97M-V on a cluster": {"on_each_member's_sign": {"agree": 4, "disagree": 0}, "on_each_pair's_order": {"agree": 4, "disagree": 0, "too_close_to_tell": 2}}, "all methods": {"on_each_member's_sign": {"agree": 4, "disagree": 0}, "on_each_pair's_order": {"agree": 2, "disagree": 4}}, "HSE06-D3(BJ) against r²SCAN+rVV10": {"on_each_member's_sign": {"agree": 4, "disagree": 0}, "on_each_pair's_order": {"agree": 4, "disagree": 0, "too_close_to_tell": 2}, "mean_difference": 0.132, "mean_absolute_difference_as_percent_of_the_mean_size": 19.2, "mean_absolute_difference_in_changes_between_members_as_percent_of_their_mean_size": 45.8}, "rev-vdW-DF2 against r²SCAN+rVV10": {"on_each_member's_sign": {"agree": 4, "disagree": 0}, "on_each_pair's_order": {"agree": 5, "disagree": 0, "too_close_to_tell": 1}, "mean_difference": 0.05, "mean_absolute_difference_as_percent_of_the_mean_size": 7.2, "mean_absolute_difference_in_changes_between_members_as_percent_of_their_mean_size": 19.4}, "CCSD(T) on a cluster against r²SCAN+rVV10": {"on_each_member's_sign": {"agree": 4, "disagree": 0}, "on_each_pair's_order": {"agree": 2, "disagree": 2, "too_close_to_tell": 2}, "mean_difference": 0.155, "mean_absolute_difference_as_percent_of_the_mean_size": 26.8, "mean_absolute_difference_in_changes_between_members_as_percent_of_their_mean_size": 147.2}, "RPBE against r²SCAN+rVV10": {"on_each_member's_sign": {"agree": 4, "disagree": 0}, "on_each_pair's_order": {"agree": 2, "disagree": 3, "too_close_to_tell": 1}, "mean_difference": 0.268, "mean_absolute_difference_as_percent_of_the_mean_size": 38.8, "mean_absolute_difference_in_changes_between_members_as_percent_of_their_mean_size": 140.3}, "ωB97M-V on a cluster against r²SCAN+rVV10": {"on_each_member's_sign": {"agree": 4, "disagree": 0}, "on_each_pair's_order": {"agree": 3, "disagree": 1, "too_close_to_tell": 2}, "mean_difference": 0.075, "mean_absolute_difference_as_percent_of_the_mean_size": 13.8, "mean_absolute_difference_in_changes_between_members_as_percent_of_their_mean_size": 91.7}}}, {"quantity": "the largest rise on the whole way from the reactants to the products, any desorption included, in eV", "methods_and_checks": ["Plane-wave PAW DFT on slabs in VASP 6.6.1, with no zero-point terms. A learned potential proposed the structures, r²SCAN+rVV10 converged them, and any other method is a single point on those. Where 17 saddles from the same search were set against experiments, mostly for small molecules on silicon and metals, r²SCAN+rVV10's energy from the gas was off by 0.38 eV on average (70% of their mean size), and too low in 16. Against seven measured activation energies of eliminations from silanes, halodisilanes and germanes in the gas, r²SCAN+rVV10 with zero-point terms was off by 0.18 eV on average (8%), and missed our mark on the changes between like reactions (0.28 eV off, or about 100% of their mean size). On those molecules ωB97M-V (7%) and CCSD(T) (5%) met our marks. The highest step of one atom's removal didn't predict the measured activation energies of eight whole etches of Si and SiO₂, and missed our mark. Three of those, all by halogens or their atoms, had a stage for which no path to a stable product was found, and the other five were off by 0.8 eV on average (about 80%). These checks, and any counts of repeated searches, are from calculations in our DFT code, another code. The quickest 26 of 28 steps that were searched afresh in both codes had the same sort of outcome, though in one a search found only a part of the path. Their r²SCAN+rVV10 barriers and other energies differed by a mean 0.018 eV (under 2%), and by at most 0.05 eV but for two reaction energies (0.13 and 0.28 eV), whose searches probably found different products. The other 2 weren't compared. RPBE has no dispersion term, so can put a state that dispersion binds, as it does a large adsorbed molecule, far too high. The methods' agreement is therefore also counted without it. A value “on a cluster” is a hybrid's on the slab, corrected to the named method on a cluster that is cut from it, and so isn't independent of that hybrid's."], "members": [{"member": "(CH₃)₃", "note": "In its adsorbed state a proton is shared or has passed to a base. It includes the relay's own desorption. In r²SCAN+rVV10 its surface after the step lies 0.23 eV above the lowest product found, so a better way to the gas may need up to that much less.", "r²SCAN+rVV10": 1.24, "CCSD(T) on a cluster": 1.18, "HSE06-D3(BJ)": 1.21, "rev-vdW-DF2": 1.13, "RPBE": 0.84, "ωB97M-V on a cluster": 1.2}, {"member": "F(CH₃)₂", "note": "Its own record lists a doubt. It includes the relay's own desorption.", "r²SCAN+rVV10": 0.96, "CCSD(T) on a cluster": 0.91, "HSE06-D3(BJ)": 0.95, "rev-vdW-DF2": 0.82, "RPBE": 1.06, "ωB97M-V on a cluster": 0.95}, {"member": "F₂(CH₃)", "note": "It includes the relay's own desorption.", "r²SCAN+rVV10": 0.89, "CCSD(T) on a cluster": 0.8, "HSE06-D3(BJ)": 0.9, "rev-vdW-DF2": 0.82, "RPBE": 0.91, "ωB97M-V on a cluster": 0.84}, {"member": "F₃", "note": "It counts from a form of the surface 0.12 eV below the prepared one. It includes the relay's own desorption.", "r²SCAN+rVV10": 0.91, "CCSD(T) on a cluster": 0.96, "HSE06-D3(BJ)": 0.85, "rev-vdW-DF2": 0.76, "RPBE": 1.02, "ωB97M-V on a cluster": 0.86}], "agreement": {"margin": 0.03, "all methods but CCSD(T) on a cluster and RPBE and ωB97M-V on a cluster": {"on_each_member's_sign": {"agree": 4, "disagree": 0}, "on_each_pair's_order": {"agree": 4, "disagree": 0, "too_close_to_tell": 2}}, "all methods": {"on_each_member's_sign": {"agree": 4, "disagree": 0}, "on_each_pair's_order": {"agree": 0, "disagree": 5, "too_close_to_tell": 1}}, "HSE06-D3(BJ) against r²SCAN+rVV10": {"on_each_member's_sign": {"agree": 4, "disagree": 0}, "on_each_pair's_order": {"agree": 5, "disagree": 0, "too_close_to_tell": 1}, "mean_difference": -0.0225, "mean_absolute_difference_as_percent_of_the_mean_size": 2.8, "mean_absolute_difference_in_changes_between_members_as_percent_of_their_mean_size": 20.9}, "rev-vdW-DF2 against r²SCAN+rVV10": {"on_each_member's_sign": {"agree": 4, "disagree": 0}, "on_each_pair's_order": {"agree": 4, "disagree": 0, "too_close_to_tell": 2}, "mean_difference": -0.118, "mean_absolute_difference_as_percent_of_the_mean_size": 11.8, "mean_absolute_difference_in_changes_between_members_as_percent_of_their_mean_size": 24.5}, "CCSD(T) on a cluster against r²SCAN+rVV10": {"on_each_member's_sign": {"agree": 4, "disagree": 0}, "on_each_pair's_order": {"agree": 4, "disagree": 1, "too_close_to_tell": 1}, "mean_difference": -0.0375, "mean_absolute_difference_as_percent_of_the_mean_size": 6.2, "mean_absolute_difference_in_changes_between_members_as_percent_of_their_mean_size": 39.1}, "RPBE against r²SCAN+rVV10": {"on_each_member's_sign": {"agree": 4, "disagree": 0}, "on_each_pair's_order": {"agree": 2, "disagree": 3, "too_close_to_tell": 1}, "mean_difference": -0.0425, "mean_absolute_difference_as_percent_of_the_mean_size": 15.8, "mean_absolute_difference_in_changes_between_members_as_percent_of_their_mean_size": 146.4}, "ωB97M-V on a cluster against r²SCAN+rVV10": {"on_each_member's_sign": {"agree": 4, "disagree": 0}, "on_each_pair's_order": {"agree": 5, "disagree": 0, "too_close_to_tell": 1}, "mean_difference": -0.0375, "mean_absolute_difference_as_percent_of_the_mean_size": 3.8, "mean_absolute_difference_in_changes_between_members_as_percent_of_their_mean_size": 11.8}}}, {"quantity": "the saddle's energy from the gas, in eV", "methods_and_checks": ["Plane-wave PAW DFT on slabs in VASP 6.6.1, with no zero-point terms. A learned potential proposed the structures, r²SCAN+rVV10 converged them, and any other method is a single point on those. Where 17 saddles from the same search were set against experiments, mostly for small molecules on silicon and metals, r²SCAN+rVV10's energy from the gas was off by 0.38 eV on average (70% of their mean size), and too low in 16. Against seven measured activation energies of eliminations from silanes, halodisilanes and germanes in the gas, r²SCAN+rVV10 with zero-point terms was off by 0.18 eV on average (8%), and missed our mark on the changes between like reactions (0.28 eV off, or about 100% of their mean size). On those molecules ωB97M-V (7%) and CCSD(T) (5%) met our marks. The highest step of one atom's removal didn't predict the measured activation energies of eight whole etches of Si and SiO₂, and missed our mark. Three of those, all by halogens or their atoms, had a stage for which no path to a stable product was found, and the other five were off by 0.8 eV on average (about 80%). These checks, and any counts of repeated searches, are from calculations in our DFT code, another code. The quickest 26 of 28 steps that were searched afresh in both codes had the same sort of outcome, though in one a search found only a part of the path. Their r²SCAN+rVV10 barriers and other energies differed by a mean 0.018 eV (under 2%), and by at most 0.05 eV but for two reaction energies (0.13 and 0.28 eV), whose searches probably found different products. The other 2 weren't compared. RPBE has no dispersion term, so can put a state that dispersion binds, as it does a large adsorbed molecule, far too high. The methods' agreement is therefore also counted without it. A value “on a cluster” is a hybrid's on the slab, corrected to the named method on a cluster that is cut from it, and so isn't independent of that hybrid's."], "members": [{"member": "(CH₃)₃", "note": "In its adsorbed state a proton is shared or has passed to a base.", "r²SCAN+rVV10": -0.83, "CCSD(T) on a cluster": -0.57, "HSE06-D3(BJ)": -0.61, "rev-vdW-DF2": -0.64, "RPBE": 0.09, "ωB97M-V on a cluster": -0.68}, {"member": "F(CH₃)₂", "note": "Its own record lists a doubt.", "r²SCAN+rVV10": -0.7, "CCSD(T) on a cluster": -0.3, "HSE06-D3(BJ)": -0.49, "rev-vdW-DF2": -0.62, "RPBE": 0.24, "ωB97M-V on a cluster": -0.47}, {"member": "F₂(CH₃)", "r²SCAN+rVV10": -0.84, "CCSD(T) on a cluster": -0.43, "HSE06-D3(BJ)": -0.61, "rev-vdW-DF2": -0.71, "RPBE": 0.15, "ωB97M-V on a cluster": -0.58}, {"member": "F₃", "note": "It counts from a form of the surface 0.12 eV below the prepared one.", "r²SCAN+rVV10": -0.57, "CCSD(T) on a cluster": -0.11, "HSE06-D3(BJ)": -0.32, "rev-vdW-DF2": -0.42, "RPBE": 0.34, "ωB97M-V on a cluster": -0.26}], "agreement": {"margin": 0.03, "all methods but CCSD(T) on a cluster and RPBE and ωB97M-V on a cluster": {"on_each_member's_sign": {"agree": 4, "disagree": 0}, "on_each_pair's_order": {"agree": 4, "disagree": 0, "too_close_to_tell": 2}}, "all methods": {"on_each_member's_sign": {"agree": 0, "disagree": 4}, "on_each_pair's_order": {"agree": 4, "disagree": 1, "too_close_to_tell": 1}}, "HSE06-D3(BJ) against r²SCAN+rVV10": {"on_each_member's_sign": {"agree": 4, "disagree": 0}, "on_each_pair's_order": {"agree": 5, "disagree": 0, "too_close_to_tell": 1}, "mean_difference": 0.227, "mean_absolute_difference_as_percent_of_the_mean_size": 31.0, "mean_absolute_difference_in_changes_between_members_as_percent_of_their_mean_size": 13.8}, "rev-vdW-DF2 against r²SCAN+rVV10": {"on_each_member's_sign": {"agree": 4, "disagree": 0}, "on_each_pair's_order": {"agree": 4, "disagree": 0, "too_close_to_tell": 2}, "mean_difference": 0.137, "mean_absolute_difference_as_percent_of_the_mean_size": 18.7, "mean_absolute_difference_in_changes_between_members_as_percent_of_their_mean_size": 37.2}, "CCSD(T) on a cluster against r²SCAN+rVV10": {"on_each_member's_sign": {"agree": 4, "disagree": 0}, "on_each_pair's_order": {"agree": 5, "disagree": 0, "too_close_to_tell": 1}, "mean_difference": 0.382, "mean_absolute_difference_as_percent_of_the_mean_size": 52.0, "mean_absolute_difference_in_changes_between_members_as_percent_of_their_mean_size": 64.9}, "RPBE against r²SCAN+rVV10": {"on_each_member's_sign": {"agree": 0, "disagree": 4}, "on_each_pair's_order": {"agree": 5, "disagree": 0, "too_close_to_tell": 1}, "mean_difference": 0.94, "mean_absolute_difference_as_percent_of_the_mean_size": 127.9, "mean_absolute_difference_in_changes_between_members_as_percent_of_their_mean_size": 27.7}, "ωB97M-V on a cluster against r²SCAN+rVV10": {"on_each_member's_sign": {"agree": 4, "disagree": 0}, "on_each_pair's_order": {"agree": 5, "disagree": 0, "too_close_to_tell": 1}, "mean_difference": 0.237, "mean_absolute_difference_as_percent_of_the_mean_size": 32.3, "mean_absolute_difference_in_changes_between_members_as_percent_of_their_mean_size": 54.3}}}, {"quantity": "the adsorption energy, in eV", "methods_and_checks": ["Plane-wave PAW DFT on slabs in VASP 6.6.1, with no zero-point terms. A learned potential proposed the structures, r²SCAN+rVV10 converged them, and any other method is a single point on those. Where 17 saddles from the same search were set against experiments, mostly for small molecules on silicon and metals, r²SCAN+rVV10's energy from the gas was off by 0.38 eV on average (70% of their mean size), and too low in 16. Against seven measured activation energies of eliminations from silanes, halodisilanes and germanes in the gas, r²SCAN+rVV10 with zero-point terms was off by 0.18 eV on average (8%), and missed our mark on the changes between like reactions (0.28 eV off, or about 100% of their mean size). On those molecules ωB97M-V (7%) and CCSD(T) (5%) met our marks. The highest step of one atom's removal didn't predict the measured activation energies of eight whole etches of Si and SiO₂, and missed our mark. Three of those, all by halogens or their atoms, had a stage for which no path to a stable product was found, and the other five were off by 0.8 eV on average (about 80%). These checks, and any counts of repeated searches, are from calculations in our DFT code, another code. The quickest 26 of 28 steps that were searched afresh in both codes had the same sort of outcome, though in one a search found only a part of the path. Their r²SCAN+rVV10 barriers and other energies differed by a mean 0.018 eV (under 2%), and by at most 0.05 eV but for two reaction energies (0.13 and 0.28 eV), whose searches probably found different products. The other 2 weren't compared. RPBE has no dispersion term, so can put a state that dispersion binds, as it does a large adsorbed molecule, far too high. The methods' agreement is therefore also counted without it. A value “on a cluster” is a hybrid's on the slab, corrected to the named method on a cluster that is cut from it, and so isn't independent of that hybrid's."], "members": [{"member": "(CH₃)₃", "note": "In its adsorbed state a proton is shared or has passed to a base.", "r²SCAN+rVV10": -1.64, "CCSD(T) on a cluster": -1.32, "HSE06-D3(BJ)": -1.49, "rev-vdW-DF2": -1.52, "RPBE": -0.75, "ωB97M-V on a cluster": -1.44}, {"member": "F(CH₃)₂", "note": "Its own record lists a doubt.", "r²SCAN+rVV10": -1.41, "CCSD(T) on a cluster": -1.19, "HSE06-D3(BJ)": -1.33, "rev-vdW-DF2": -1.35, "RPBE": -0.82, "ωB97M-V on a cluster": -1.24}, {"member": "F₂(CH₃)", "r²SCAN+rVV10": -1.42, "CCSD(T) on a cluster": -1.21, "HSE06-D3(BJ)": -1.33, "rev-vdW-DF2": -1.32, "RPBE": -0.76, "ωB97M-V on a cluster": -1.26}, {"member": "F₃", "note": "It counts from a form of the surface 0.12 eV below the prepared one.", "r²SCAN+rVV10": -1.23, "CCSD(T) on a cluster": -1.06, "HSE06-D3(BJ)": -1.17, "rev-vdW-DF2": -1.15, "RPBE": -0.68, "ωB97M-V on a cluster": -1.11}], "agreement": {"margin": 0.03, "all methods but CCSD(T) on a cluster and RPBE and ωB97M-V on a cluster": {"on_each_member's_sign": {"agree": 4, "disagree": 0}, "on_each_pair's_order": {"agree": 5, "disagree": 0, "too_close_to_tell": 1}}, "all methods": {"on_each_member's_sign": {"agree": 4, "disagree": 0}, "on_each_pair's_order": {"agree": 3, "disagree": 1, "too_close_to_tell": 2}}, "HSE06-D3(BJ) against r²SCAN+rVV10": {"on_each_member's_sign": {"agree": 4, "disagree": 0}, "on_each_pair's_order": {"agree": 5, "disagree": 0, "too_close_to_tell": 1}, "mean_difference": 0.095, "mean_absolute_difference_as_percent_of_the_mean_size": 6.7, "mean_absolute_difference_in_changes_between_members_as_percent_of_their_mean_size": 22.6}, "rev-vdW-DF2 against r²SCAN+rVV10": {"on_each_member's_sign": {"agree": 4, "disagree": 0}, "on_each_pair's_order": {"agree": 5, "disagree": 0, "too_close_to_tell": 1}, "mean_difference": 0.09, "mean_absolute_difference_as_percent_of_the_mean_size": 6.3, "mean_absolute_difference_in_changes_between_members_as_percent_of_their_mean_size": 16.1}, "CCSD(T) on a cluster against r²SCAN+rVV10": {"on_each_member's_sign": {"agree": 4, "disagree": 0}, "on_each_pair's_order": {"agree": 5, "disagree": 0, "too_close_to_tell": 1}, "mean_difference": 0.23, "mean_absolute_difference_as_percent_of_the_mean_size": 16.1, "mean_absolute_difference_in_changes_between_members_as_percent_of_their_mean_size": 37.1}, "RPBE against r²SCAN+rVV10": {"on_each_member's_sign": {"agree": 4, "disagree": 0}, "on_each_pair's_order": {"agree": 3, "disagree": 1, "too_close_to_tell": 2}, "mean_difference": 0.672, "mean_absolute_difference_as_percent_of_the_mean_size": 47.2, "mean_absolute_difference_in_changes_between_members_as_percent_of_their_mean_size": 87.9}, "ωB97M-V on a cluster against r²SCAN+rVV10": {"on_each_member's_sign": {"agree": 4, "disagree": 0}, "on_each_pair's_order": {"agree": 5, "disagree": 0, "too_close_to_tell": 1}, "mean_difference": 0.162, "mean_absolute_difference_as_percent_of_the_mean_size": 11.4, "mean_absolute_difference_in_changes_between_members_as_percent_of_their_mean_size": 20.2}}}, {"quantity": "the reaction energy, in eV", "methods_and_checks": ["Plane-wave PAW DFT on slabs in VASP 6.6.1, with no zero-point terms. A learned potential proposed the structures, r²SCAN+rVV10 converged them, and any other method is a single point on those. Where 17 saddles from the same search were set against experiments, mostly for small molecules on silicon and metals, r²SCAN+rVV10's energy from the gas was off by 0.38 eV on average (70% of their mean size), and too low in 16. Against seven measured activation energies of eliminations from silanes, halodisilanes and germanes in the gas, r²SCAN+rVV10 with zero-point terms was off by 0.18 eV on average (8%), and missed our mark on the changes between like reactions (0.28 eV off, or about 100% of their mean size). On those molecules ωB97M-V (7%) and CCSD(T) (5%) met our marks. The highest step of one atom's removal didn't predict the measured activation energies of eight whole etches of Si and SiO₂, and missed our mark. Three of those, all by halogens or their atoms, had a stage for which no path to a stable product was found, and the other five were off by 0.8 eV on average (about 80%). These checks, and any counts of repeated searches, are from calculations in our DFT code, another code. The quickest 26 of 28 steps that were searched afresh in both codes had the same sort of outcome, though in one a search found only a part of the path. Their r²SCAN+rVV10 barriers and other energies differed by a mean 0.018 eV (under 2%), and by at most 0.05 eV but for two reaction energies (0.13 and 0.28 eV), whose searches probably found different products. The other 2 weren't compared. RPBE has no dispersion term, so can put a state that dispersion binds, as it does a large adsorbed molecule, far too high. The methods' agreement is therefore also counted without it. A value “on a cluster” is a hybrid's on the slab, corrected to the named method on a cluster that is cut from it, and so isn't independent of that hybrid's."], "members": [{"member": "(CH₃)₃", "note": "In its adsorbed state a proton is shared or has passed to a base. It's to the lowest product found. The path's own is -0.50 eV in r²SCAN+rVV10.", "r²SCAN+rVV10": -0.73, "HSE06-D3(BJ)": -0.55, "rev-vdW-DF2": -0.65, "RPBE": -1.06}, {"member": "F(CH₃)₂", "note": "Its own record lists a doubt.", "r²SCAN+rVV10": -0.59, "CCSD(T) on a cluster": -0.49, "HSE06-D3(BJ)": -0.44, "rev-vdW-DF2": -0.57, "RPBE": -0.94, "ωB97M-V on a cluster": -0.49}, {"member": "F₂(CH₃)", "note": "It's to the lowest product found. The path's own is -0.53 eV in r²SCAN+rVV10.", "r²SCAN+rVV10": -0.64, "HSE06-D3(BJ)": -0.54, "rev-vdW-DF2": -0.64, "RPBE": -0.89}, {"member": "F₃", "note": "It counts from a form of the surface 0.12 eV below the prepared one.", "r²SCAN+rVV10": -0.54, "CCSD(T) on a cluster": -0.51, "HSE06-D3(BJ)": -0.43, "rev-vdW-DF2": -0.54, "RPBE": -0.77, "ωB97M-V on a cluster": -0.47}], "agreement": {"margin": 0.03, "all methods but RPBE and CCSD(T) on a cluster and ωB97M-V on a cluster": {"on_each_member's_sign": {"agree": 4, "disagree": 0}, "on_each_pair's_order": {"agree": 4, "disagree": 0, "too_close_to_tell": 2}}, "all methods": {"on_each_member's_sign": {"agree": 4, "disagree": 0}, "on_each_pair's_order": {"agree": 3, "disagree": 1, "too_close_to_tell": 2}}, "HSE06-D3(BJ) against r²SCAN+rVV10": {"on_each_member's_sign": {"agree": 4, "disagree": 0}, "on_each_pair's_order": {"agree": 4, "disagree": 0, "too_close_to_tell": 2}, "mean_difference": 0.135, "mean_absolute_difference_as_percent_of_the_mean_size": 21.6, "mean_absolute_difference_in_changes_between_members_as_percent_of_their_mean_size": 45.2}, "rev-vdW-DF2 against r²SCAN+rVV10": {"on_each_member's_sign": {"agree": 4, "disagree": 0}, "on_each_pair's_order": {"agree": 4, "disagree": 0, "too_close_to_tell": 2}, "mean_difference": 0.025, "mean_absolute_difference_as_percent_of_the_mean_size": 4.0, "mean_absolute_difference_in_changes_between_members_as_percent_of_their_mean_size": 41.9}, "RPBE against r²SCAN+rVV10": {"on_each_member's_sign": {"agree": 4, "disagree": 0}, "on_each_pair's_order": {"agree": 5, "disagree": 1}, "mean_difference": -0.29, "mean_absolute_difference_as_percent_of_the_mean_size": 46.4, "mean_absolute_difference_in_changes_between_members_as_percent_of_their_mean_size": 71.0}, "CCSD(T) on a cluster against r²SCAN+rVV10": {"on_each_member's_sign": {"agree": 2, "disagree": 0}, "on_each_pair's_order": {"agree": 0, "disagree": 0, "too_close_to_tell": 1}, "mean_difference": 0.065, "mean_absolute_difference_as_percent_of_the_mean_size": 11.5, "mean_absolute_difference_in_changes_between_members_as_percent_of_their_mean_size": 140.0}, "ωB97M-V on a cluster against r²SCAN+rVV10": {"on_each_member's_sign": {"agree": 2, "disagree": 0}, "on_each_pair's_order": {"agree": 0, "disagree": 0, "too_close_to_tell": 1}, "mean_difference": 0.085, "mean_absolute_difference_as_percent_of_the_mean_size": 15.0, "mean_absolute_difference_in_changes_between_members_as_percent_of_their_mean_size": 60.0}}}]}